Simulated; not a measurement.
{"material": "Cu(001) on In₂O₃(110) (bixbyite structure)", "family": "metal films on oxides and halides", "design": {"metal": "Cu(001)", "substrate": "In2O3(110)"}, "interface": "Cu(001) on In₂O₃(110) (bixbyite structure)", "metal_structure": "fcc", "model": "A clean film on a clean face, at 0 K. It is strained to a common cell with at least six of its atoms to a layer, and never to a smaller one or a multiple of that, even where the two lattices match, so it usually meets the face at many different sites. The work of adhesion is the work to part them, or twice the metal's surface energy if that is less. The contact angle follows from it by the Young–Dupré equation.", "method": "r²SCAN+rVV10 with PAW at 450 eV, in the DFT code. The learned potential PET-MAD searched for the face's reconstruction and the film's placing, and DFT relaxed the lowest that it found, with the ceramic's lower half held and the film's outer layers rigid. There is no dipole correction. Each material's crystal and surface energy, and an insulator's band edges, were calculated once beforehand, and aren't among this design's timed runs.", "check_against_measurements": {"summary": "The work of adhesion was compared with published wetting, mostly read at second hand (Harding 1970, Ogino 1973, Li 1992, Gladkikh 2015, and others). Nearly all is of liquid drops, whose works were divided by 0.78, the median ratio of the liquids' measured tensions to the calculated surface energies. On 46 pairs, changes were 0.73 J/m² off, against 0.84 for predicting none, but changes of substrate alone were no better than predicting none, and Fe, Co and Ni on silica came out about 1 J/m² too low. So the least change is supported only for a change of metal. A single contact angle, fitted to all pairs, does better, at 0.60. Pairs that reacted in the laboratory were left out, though some are allowed here, such as Ti on MgO. The angle was not scored, and the height and the barrier are unchecked. Three pairs that were found later, on Y₂O₃ and BaTiO₃, were missed by 0.4 to 0.6 J/m², and leave those figures nearly as they are. Only 16 of the listed crystals were compared, so the rest are unchecked, as are films of Sb, Bi and compounds.", "properties": {"work of adhesion": {"bar": "missed, with an error in a change of 0.73 J/m² where at most 0.45 was allowed, and 73% of signs right where 80% were needed", "least_change_taken_as_resolved": "0.8 J/m²"}}, "failed": {"a work of adhesion's change between two substrates": "an error in a change of 0.68 J/m², against a bar of 0.45 and 0.60 for predicting no change"}}, "warnings": ["A barrier below about 1 eV may be no barrier at all, since r²SCAN's Fermi level stops near its own conduction edge, which lies up to 0.8 eV below HSE06's."], "caution": "Some of these results are doubtful; see the notes after them.", "work_of_adhesion_J_per_m2": 1.67, "work_to_part_J_per_m2": 1.67, "work_to_part_before_sides_relax_J_per_m2": 2.1, "work_to_part_by_PET_MAD_J_per_m2": 1.35, "given_back_as_sides_relax_J_per_m2": {"film": 0.1, "ceramic": 0.33}, "contact_angle_degrees": 100, "metal_surface_energy_J_per_m2": 2.02, "ceramic_surface_energy_mean_of_both_faces_J_per_m2": 1.53, "first_layer_above_highest_ceramic_atom_angstrom": 1.82, "first_layer_to_nearest_ceramic_atom": {"Cu–O": {"least_angstrom": 1.96, "mean_angstrom": 2.53, "film_atoms": 12, "film_atoms_near_the_least": 7, "near_means_within_angstrom": 0.35}, "Cu–In": {"least_angstrom": 2.56, "mean_angstrom": 2.78, "film_atoms": 12, "film_atoms_near_the_least": 10, "near_means_within_angstrom": 0.35}}, "in_the_top_angstrom_of_a_cell_of_the_bare_face": "6 O and 4 In", "area_angstrom2": 72.5, "film_principal_strains": [0.0057, -0.0519], "angle_as_laid_between_film_shortest_in_plane_bond_and_face_shortest_repeat_degrees": 35.3, "k_mesh": [3, 3, 1], "electron_barrier_with_HSE06_edges_eV": -0.04, "ceramic_HSE06_gap_on_its_mesh_eV": 2.65, "barrier_range_over_the_middle_atoms_eV": 0.38, "barrier_definition": "The bulk's HSE06 conduction edge, lined up on the electrostatic potential at the slab's middle atoms, less the slab's r²SCAN+rVV10 Fermi level. The range is the span of those atoms' line-ups. That span is between single sites of a thin, relaxed slab, and isn't the mean's error. In 173 test designs the innermost atoms alone moved the mean by at most about 0.25 eV.", "bulk_HSE06_and_r2SCAN_edges_seconds_on_16_CPUs": 905, "structure_relaxed_by_PET_MAD": {"cell_angstrom": [[-2.924, 8.27, 0.0], [-8.772, 0.0, 0.0], [0.0, 0.0, 31.487]], "elements": ["O", "O", "In", "O", "In", "In", "O", "In", "O", "O", "In", "O", "O", "O", "In", "In", "O", "O", "O", "In", "O", "O", "In", "O", "In", "In", "O", "In", "O", "O", "In", "O", "O", "O", "In", "In", "O", "O", "O", "In", "O", "O", "In", "O", "In", "In", "O", "In", "O", "O", "In", "O", "O", "O", "In", "In", "O", "O", "O", "In", "O", "O", "In", "O", "In", "In", "O", "In", "O", "O", "In", "O", "O", "O", "In", "In", "O", "O", "O", "In", "Cu", "Cu", "Cu", "Cu", "Cu", "Cu", "Cu", "Cu", "Cu", "Cu", "Cu", "Cu", "Cu", "Cu", "Cu", "Cu", "Cu", "Cu", "Cu", "Cu", "Cu", "Cu", "Cu", "Cu", "Cu", "Cu", "Cu", "Cu", "Cu", "Cu", "Cu", "Cu", "Cu", "Cu", "Cu", "Cu", "Cu", "Cu", "Cu", "Cu", "Cu", "Cu", "Cu", "Cu", "Cu", "Cu", "Cu", "Cu"], "positions_angstrom": [[-2.297, 0.1, 5.5], [-5.029, 2.054, 5.558], [-7.102, 1.827, 5.794], [-2.67, 5.756, 5.714], [-7.319, 8.248, 5.914], [-10.227, 4.133, 5.922], [-9.108, 2.392, 5.707], [-4.64, 6.4, 6.093], [-6.766, 6.178, 6.046], [-9.488, 8.102, 6.023], [-1.639, 1.166, 7.237], [-9.19, 5.175, 7.426], [-6.83, 2.932, 7.524], [-2.48, 3.176, 7.482], [-4.596, 2.817, 7.577], [-10.438, 6.943, 7.495], [-4.889, 4.915, 7.729], [-3.763, 0.78, 7.808], [-3.724, 7.526, 7.733], [-7.096, 5.075, 7.827], [-9.633, 8.266, 9.02], [-0.692, 1.842, 9.082], [-10.03, 3.982, 9.168], [-6.516, 6.555, 9.336], [-7.315, 2.078, 9.428], [-4.37, 6.202, 9.388], [-2.23, 5.849, 9.417], [-4.593, 0.147, 9.639], [-5.168, 2.296, 9.661], [-7.938, 4.162, 9.713], [-10.425, 7.364, 10.9], [-4.986, 4.893, 11.02], [-2.061, 3.374, 11.035], [-3.862, 7.481, 11.066], [-1.264, 1.314, 11.177], [-7.112, 5.449, 11.177], [-3.351, 0.905, 11.279], [-7.818, 1.244, 11.336], [-8.344, 7.261, 11.34], [-4.188, 2.961, 11.419], [-8.07, 4.226, 12.667], [-10.728, 6.225, 12.709], [-4.184, 6.065, 12.709], [-5.42, 1.91, 12.946], [-1.463, 4.122, 12.98], [-4.376, -0.001, 12.962], [-6.274, 6.36, 13.036], [-7.507, 2.182, 13.235], [-0.944, 2.023, 13.259], [-3.615, 4.022, 13.32], [-7.511, 5.289, 14.484], [-3.348, 1.015, 14.638], [-3.861, 7.032, 14.607], [-8.336, 7.366, 14.681], [-10.414, 6.95, 14.726], [-4.595, 2.82, 14.769], [-7.819, 0.793, 14.942], [-9.62, 4.858, 14.959], [-6.713, 3.363, 15.011], [-1.258, 0.895, 15.018], [-3.748, 4.11, 16.279], [-6.464, 6.006, 16.188], [-7.099, 8.133, 16.319], [-9.5, 2.355, 16.622], [-4.327, 6.2, 16.538], [-7.322, 2.054, 16.653], [-5.163, 1.699, 16.677], [-1.636, 4.254, 16.864], [-10.966, 6.427, 16.805], [-2.074, -0.042, 16.913], [-4.579, 3.229, 18.082], [-7.899, 0.784, 18.308], [-7.777, 7.467, 18.299], [-6.708, 3.356, 18.31], [-7.052, 5.427, 18.12], [-1.311, 1.194, 18.385], [-9.128, 5.053, 18.406], [-4.886, 5.427, 18.509], [-2.543, 3.201, 18.681], [-9.908, 7.147, 18.443], [-8.159, 13.911, 20.425], [-6.242, 12.44, 20.479], [-4.34, 11.029, 20.505], [-11.724, 13.111, 20.39], [-9.695, 11.701, 20.355], [-7.737, 10.341, 20.629], [-5.762, 8.995, 20.595], [-6.741, 15.939, 20.564], [-4.84, 14.543, 20.729], [-11.104, 9.665, 20.347], [-9.204, 8.312, 20.712], [-10.16, 15.326, 20.383], [-8.494, 15.504, 22.333], [-6.549, 14.139, 22.361], [-4.558, 12.764, 22.362], [-11.839, 14.825, 22.377], [-9.937, 13.467, 22.195], [-7.996, 12.136, 22.3], [-6.036, 10.749, 22.376], [-4.055, 9.388, 22.36], [-2.139, 8.002, 22.41], [-11.377, 11.428, 22.25], [-9.461, 10.085, 22.357], [-7.474, 8.653, 22.39], [-8.222, 13.83, 24.207], [-6.273, 12.452, 24.207], [-4.324, 11.073, 24.207], [-11.634, 13.141, 24.207], [-9.684, 11.763, 24.207], [-7.735, 10.384, 24.207], [-5.786, 9.006, 24.207], [-6.76, 15.898, 24.207], [-4.811, 14.519, 24.207], [-11.146, 9.695, 24.207], [-9.197, 8.317, 24.207], [-10.172, 15.208, 24.207], [-8.466, 15.553, 25.987], [-6.517, 14.175, 25.987], [-4.567, 12.796, 25.987], [-11.877, 14.864, 25.987], [-9.928, 13.486, 25.987], [-7.979, 12.107, 25.987], [-6.029, 10.729, 25.987], [-4.08, 9.351, 25.987], [-2.131, 7.972, 25.987], [-11.39, 11.418, 25.987], [-9.441, 10.04, 25.987], [-7.491, 8.661, 25.987]]}, "structure_relaxed_by_DFT": {"cell_angstrom": [[-2.924, 8.27, 0.0], [-8.772, 0.0, 0.0], [0.0, 0.0, 31.487]], "elements": ["O", "O", "In", "O", "In", "In", "O", "In", "O", "O", "In", "O", "O", "O", "In", "In", "O", "O", "O", "In", "O", "O", "In", "O", "In", "In", "O", "In", "O", "O", "In", "O", "O", "O", "In", "In", "O", "O", "O", "In", "O", "O", "In", "O", "In", "In", "O", "In", "O", "O", "In", "O", "O", "O", "In", "In", "O", "O", "O", "In", "O", "O", "In", "O", "In", "In", "O", "In", "O", "O", "In", "O", "O", "O", "In", "In", "O", "O", "O", "In", "Cu", "Cu", "Cu", "Cu", "Cu", "Cu", "Cu", "Cu", "Cu", "Cu", "Cu", "Cu", "Cu", "Cu", "Cu", "Cu", "Cu", "Cu", "Cu", "Cu", "Cu", "Cu", "Cu", "Cu", "Cu", "Cu", "Cu", "Cu", "Cu", "Cu", "Cu", "Cu", "Cu", "Cu", "Cu", "Cu", "Cu", "Cu", "Cu", "Cu", "Cu", "Cu", "Cu", "Cu", "Cu", "Cu", "Cu", "Cu"], "positions_angstrom": [[-2.297, 0.1, 5.5], [-5.029, 2.054, 5.558], [-7.102, 1.827, 5.794], [-2.67, 5.756, 5.714], [-7.319, 8.248, 5.914], [-10.227, 4.133, 5.922], [-9.108, 2.392, 5.707], [-4.64, 6.4, 6.093], [-6.766, 6.178, 6.046], [-9.488, 8.102, 6.023], [-1.639, 1.166, 7.237], [-9.19, 5.175, 7.426], [-6.83, 2.932, 7.524], [-2.48, 3.176, 7.482], [-4.596, 2.817, 7.577], [-10.438, 6.943, 7.495], [-4.889, 4.915, 7.729], [-3.763, 0.78, 7.808], [-3.724, 7.526, 7.733], [-7.096, 5.075, 7.827], [-9.633, 8.266, 9.02], [-0.692, 1.842, 9.082], [-10.03, 3.982, 9.168], [-6.516, 6.555, 9.336], [-7.315, 2.078, 9.428], [-4.37, 6.202, 9.388], [-2.23, 5.849, 9.417], [-4.593, 0.147, 9.639], [-5.168, 2.296, 9.661], [-7.938, 4.162, 9.713], [-10.425, 7.364, 10.9], [-4.986, 4.893, 11.02], [-2.061, 3.374, 11.035], [-3.862, 7.481, 11.066], [-1.264, 1.314, 11.177], [-7.112, 5.449, 11.177], [-3.351, 0.905, 11.279], [-7.818, 1.244, 11.336], [-8.344, 7.261, 11.34], [-4.188, 2.961, 11.419], [-8.072, 4.226, 12.651], [-10.728, 6.222, 12.693], [-4.182, 6.06, 12.714], [-5.42, 1.913, 12.929], [-1.463, 4.119, 12.989], [-4.376, -0.0, 12.968], [-6.272, 6.356, 13.018], [-7.504, 2.183, 13.241], [-0.945, 2.017, 13.243], [-3.617, 4.016, 13.312], [-7.512, 5.287, 14.48], [-3.346, 1.009, 14.616], [-3.856, 7.024, 14.59], [-8.337, 7.357, 14.661], [-10.413, 6.947, 14.727], [-4.593, 2.816, 14.773], [-7.815, 0.787, 14.919], [-9.622, 4.858, 14.945], [-6.717, 3.36, 14.981], [-1.254, 0.889, 15.009], [-3.744, 4.098, 16.276], [-6.456, 6.0, 16.169], [-7.097, 8.13, 16.308], [-9.506, 2.355, 16.574], [-4.32, 6.188, 16.533], [-7.323, 2.06, 16.646], [-5.161, 1.704, 16.638], [-1.631, 4.255, 16.87], [-10.96, 6.426, 16.79], [-2.063, -0.045, 16.876], [-4.574, 3.202, 18.096], [-7.918, 0.797, 18.274], [-7.785, 7.476, 18.242], [-6.709, 3.367, 18.271], [-7.041, 5.439, 18.115], [-1.305, 1.191, 18.354], [-9.104, 5.045, 18.377], [-4.875, 5.425, 18.484], [-2.51, 3.199, 18.663], [-9.915, 7.152, 18.449], [-8.134, 13.971, 20.395], [-6.28, 12.416, 20.452], [-4.328, 11.07, 20.467], [-11.696, 13.145, 20.376], [-9.652, 11.741, 20.341], [-7.748, 10.305, 20.6], [-5.752, 9.019, 20.559], [-6.71, 15.984, 20.533], [-4.866, 14.523, 20.71], [-11.084, 9.719, 20.34], [-9.233, 8.3, 20.709], [-10.164, 15.356, 20.37], [-8.466, 15.55, 22.31], [-6.555, 14.14, 22.342], [-4.575, 12.756, 22.337], [-11.849, 14.817, 22.358], [-9.909, 13.512, 22.179], [-8.002, 12.126, 22.271], [-6.044, 10.747, 22.354], [-4.041, 9.421, 22.329], [-2.148, 7.989, 22.405], [-11.363, 11.464, 22.225], [-9.47, 10.076, 22.34], [-7.482, 8.652, 22.369], [-8.224, 13.834, 24.175], [-6.275, 12.455, 24.175], [-4.326, 11.077, 24.175], [-11.635, 13.144, 24.175], [-9.686, 11.766, 24.175], [-7.737, 10.388, 24.175], [-5.787, 9.01, 24.175], [-6.762, 15.901, 24.175], [-4.813, 14.523, 24.175], [-11.148, 9.699, 24.175], [-9.199, 8.32, 24.175], [-10.173, 15.212, 24.175], [-8.468, 15.557, 25.956], [-6.518, 14.178, 25.956], [-4.569, 12.8, 25.956], [-11.879, 14.868, 25.956], [-9.93, 13.489, 25.956], [-7.98, 12.111, 25.956], [-6.031, 10.732, 25.956], [-4.082, 9.354, 25.956], [-2.133, 7.976, 25.956], [-11.392, 11.422, 25.956], [-9.442, 10.043, 25.956], [-7.493, 8.665, 25.956]]}, "notes_on_the_results": {"known_limit": "The size of a negative barrier is unsure. Such a value says only that this method finds no barrier, with r²SCAN+rVV10's Fermi level above even HSE06's bulk conduction edge. Electrons can then enter the ceramic and bend its bands over 1 to 3 nm, so the value depends on the depth at which it's read, which here is the middle of a thin slab. On TiO₂ and titanates, and less so on NaTaO₃ and WO₃, a negative value may come more from the line-up than from bending, as it depends on which atoms place the edge. Which atoms place the edge correctly wasn't established."}, "run_times": ["search of a film's placings with PET-MAD (128 atoms): 123 s on 16 vCPUs (AMD EPYC).", "r²SCAN+rVV10 relaxation of a slab, 5 runs (48 to 128 atoms): 36 to 399 s each on 16 vCPUs (AMD EPYC, Intel Xeon).", "r²SCAN+rVV10 levels of a slab (128 atoms): 92 s on 16 vCPUs (AMD EPYC)."]}